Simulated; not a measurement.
{"formula": "Li4MgSeO6", "space_group": "C2", "property": "refractive index and optical absorption", "method": {"name": "r²SCAN by independent particles, moved to HSE06's gap, without excitons, local fields, phonons or spin–orbit coupling", "program": "dft", "known_error": "In our tests on 54 crystals with direct gaps over 1.2 eV, it missed the refractive index measured below the gap by 3% on average, while Abbe numbers were about a quarter too high, and absorption near the edge was often only half the measured."}, "notes": ["The remaining notes are on the crystal's structure and ground state.", "The gap in r²SCAN is typically 20 to 30% too narrow, by our tests."], "structure": {"cell": {"a": 5.032, "b": 8.714, "c": 5.015, "beta": 109.86}, "sites": [["Li", "2a", 0, 0, 0], ["Li", "2a", 0, 0.3129, 0], ["Li", "2a", 0, 0.6689, 0], ["Li", "2b", 0, 0.8288, 0.5], ["Mg", "2b", 0, 0.4943, 0.5], ["Se", "2b", 0, 0.1612, 0.5], ["O", "4c", 0.2167, 0.3108, 0.7264], ["O", "4c", 0.2222, 0.1591, 0.2837], ["O", "4c", 0.2258, 0.0164, 0.7261]], "relaxed_in": "r²SCAN", "starting_structure": "a calculated one from the Open Quantum Materials Database"}, "values": {"refractive_index_at_long_wavelengths": 1.77, "electronic_permittivity": 3.12, "refractive_index_at_589_nm": 1.79, "birefringence_at_long_wavelengths": 0.006, "birefringence_at_589_nm": 0.007, "abbe_number": 48, "onset_of_direct_absorption_at_1_per_μm_eV": 5.06, "onset_above_band_gap_eV": 0.37, "onset_of_direct_absorption_at_10_per_μm_eV": 5.43, "direct_absorption_at_589_nm_per_μm": 0, "efficiency_of_an_ideal_solar_cell_0.5_μm_thick_by_direct_absorption_percent": 0.0}, "ground_state": {"method": "r²SCAN", "program": "dft", "energy_above_hull_meV_per_atom": 0, "magnetic_order": "none"}, "notes_on_the_results": {"notes": ["Every transition is moved up by 1.28 eV, which makes the least direct gap 4.99 eV, as in HSE06. The band gap in HSE06 is 4.68 eV, and without phonons nothing is absorbed between the two.", "The transition across r²SCAN's least direct gap, at Γ, is weak: its Kane energy 2|p|²/m is 0.05 eV, as a mean over polarisations. The first transition at that point whose mean Kane energy is 1 eV or more lies 0.11 eV higher.", "Some polarisation reaches 1 per μm at 5.02 eV, and at 5.17 eV all of them do, a spread of 0.15 eV. The first polarisation lies at 37° from c and the last at 19° from a, 87° apart.", "Up to 12 eV, the mean ε₂, smoothed by 0.1 eV, has peaks of 1.4 at 6.3 eV and 7.6 at 11.2 eV.", "The onsets share the error of HSE06's gap. In our tests on crystals other than halides to which it gave 4 to 6 eV, HSE06 missed 14 measured band gaps by 0.4 eV on average, nearly always too narrow, and 28 edges of absorption by as much, either way."]}, "run_times": {"this_property": ["HSE06 single point with band energies (12 atoms, 60 k-points, bands at 5 k-points): 11 s on 16 vCPUs (AMD EPYC).", "r²SCAN single point with independent-particle optics (12 atoms, 180 k-points, 65 bands, k·p interpolation between the k-points): 38 s on 4 vCPUs (AMD EPYC).", "r²SCAN single point with independent-particle optics (12 atoms, 180 k-points, 1 k-point for the optics, 19 empty bands): 17 s on 4 vCPUs (AMD EPYC).", "Together these used 6.6 vCPU-minutes."]}}